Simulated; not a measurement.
{"formula": "NbW2", "space_group": "Fmmm", "property": "plasma frequency and Fermi velocity", "method": {"name": "r²SCAN", "program": "The DFT code and BoltzTraP2 26.3.1", "known_error": "In our tests on 28 metals, its plasma frequencies missed the measured ones by 13% in the median and were mostly too high, most of all in the magnets Fe and FeSn, at 1.7 and 2.6 times the measured."}, "notes": ["BoltzTraP2 interpolated the bands from 711 irreducible k-points. The sums over the Fermi surface are at 300 K, without spin–orbit coupling. The plasma frequency is Drude's, unscreened. All electrons are taken to have one mean free path λ, which isn't calculated. Correlations that make electrons heavier are left out."], "caution": "The crystal's structure or ground state is in some doubt; see the notes after the results.", "structure": {"cell": {"a": 3.201, "b": 4.531, "c": 13.639}, "sites": [["Nb", "4a", 0, 0, 0], ["W", "8i", 0, 0, 0.3304]], "relaxed_in": "r²SCAN", "starting_structure": "a calculated one, made by putting other elements into a structure from the Materials Project or the Crystallography Open Database and relaxing it with the learned potential PET-OMat"}, "values": {"plasma_frequency_eV": 7.09, "rms_fermi_velocity_1e5_m_per_s": 8.54, "resistivity_times_mean_free_path_1e-16_ohm_m2": 8.73, "lowest_plasma_frequency_eV": 6.76, "highest_plasma_frequency_eV": 7.36, "resistivity_times_mean_free_path_along_best_axis_1e-16_ohm_m2": 8.07, "resistivity_times_mean_free_path_along_worst_axis_1e-16_ohm_m2": 9.97}, "ground_state": {"method": "r²SCAN", "program": "dft", "energy_above_hull_meV_per_atom": 12, "magnetic_order": "none"}, "notes_on_the_results": {"notes": ["The plasma frequency is 7.36 eV along a, 7.13 along b and 6.76 along c, with a root mean square of 7.09.", "The resistivity times λ is 8.07 × 10⁻¹⁶ Ω m² along a, 8.38 along b and 9.97 along c, with a harmonic mean of 8.73.", "The remaining notes are on the crystal's structure and ground state.", "Another structure of this formula, one from Alexandria in space group I4/mmm, lies 12 meV per atom below the crystal."]}, "run_times": {"this_property": ["r²SCAN single point with band energies, 3 runs (3 atoms, 945 k-points): from 8 s (bands at 320 k-points) to 17 s (bands at 711 k-points) on 4 vCPUs (AMD EPYC), summing to 34 s.", "BoltzTraP2, band interpolation and Boltzmann transport, 2 runs (3 atoms, 5 bands): 13 s (264 irreducible k-points) and 14 s (711 irreducible k-points) on 4 vCPUs (AMD EPYC).", "Together these used 4.1 vCPU-minutes."]}}